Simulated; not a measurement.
{"formula": "Ca2Mg3Au2Al", "space_group": "Cm", "property": "optical response and colour of a metal", "method": {"name": "r²SCAN", "program": "dft", "known_error": "In our tests on 21 metals, its reflectance near 633 nm missed the measured one by 4 percentage points in the median, but by 19 to 28 in copper, TiN and AuAl₂, and in an earlier test by 38 in VN."}, "notes": ["The spectrum is that of independent particles, without local fields or spin–orbit coupling. The free electrons' damping isn't calculated, but taken as 0.1 eV. The transitions between bands are smeared by 0.1 eV, and their lifetimes, which would smooth peaks and dips, are left out.", "A reflectance is a flat surface's at normal incidence, and the colour is that of its mirror reflection in daylight. They and ε are means over polarisations. The film is free-standing and has that mean ε, and the sunlight is AM1.5G. The sphere is far smaller than the wavelength, and a value for a range is a mean over photon energy. The dip is the lowest clear local minimum from 390 to 750 nm, and its place is only rough.", "r²SCAN puts the filled d bands of Au too high, so any transitions from them begin too low, in a true metal by some tenths of an eV.", "The lowest plasmon is taken as the first energy at which ε₁ rises through zero with an ε₂ under 2, or under 5 if that zero is sharp. The strongest peak of energy loss can lie far higher. Over 8 eV ε₁ often grazes zero, so the plasmon can be many eV wide, and another zero could have counted. Its energy hasn't been tested against measurement."], "structure": {"cell": {"a": 10.604, "b": 4.336, "c": 7.965, "beta": 91.15}, "sites": [["Ca", "2a", 0, 0, 0], ["Ca", "2a", 0.1185, 0, 0.5169], ["Mg", "2a", 0.403, 0, 0.3094], ["Mg", "2a", 0.4097, 0, 0.7013], ["Mg", "2a", 0.7122, 0, 0.196], ["Au", "2a", 0.2806, 0, 0.9929], ["Au", "2a", 0.829, 0, 0.5146], ["Al", "2a", 0.7147, 0, 0.8127]], "relaxed_in": "r²SCAN", "starting_structure": "a calculated one from the Open Quantum Materials Database"}, "values": {"unscreened_plasma_energy_of_free_electrons_eV": 4.37, "least_unscreened_plasma_energy_over_polarisations_eV": 3.55, "polarisation_of_plasmon_and_onset": "in the direction in which the crystal conducts best", "lowest_plasmon_eV": 10.74, "interband_onset_eV": null, "reflectance_percent": {"450 nm": 62, "550 nm": 60, "633 nm": 62, "650 nm": 63}, "permittivity_at_633_nm": {"ε1": -8.2, "ε2": 14}, "dip_in_reflectance": {"wavelength_nm": 590, "reflectance_percent": 60}, "interband_ε2": {"0.5 eV": 90, "0.75 eV": 54, "1 eV": 36, "1.25 eV": 21, "1.5 eV": 16, "2 eV": 13, "3 eV": 9.0, "5 eV": 3.2}, "plasmonic_quality_−ε1/ε2_at_633_nm": 0.6, "colour_CIELAB": {"L*": 82, "a*": 2, "b*": -2, "C*": 2}, "sunlight_absorbed_by_an_opaque_piece_percent": 31, "daylight_through_a_10_nm_film_percent": 30, "width_of_hyperbolic_range_eV": 0.0, "absorption_of_a_small_sphere_in_water_um2_per_um3": {"400 to 700 nm": 20, "700 to 1350 nm": 5.1}, "mean_interband_ε2_from_800_to_2500_nm": 39}, "ground_state": {"method": "r²SCAN", "program": "dft", "energy_above_hull_meV_per_atom": 17, "magnetic_order": "none"}, "notes_on_the_results": {"notes": ["The free electrons' plasma energy is 4.37 eV (5.2 along b, 4.2 at 9° from c and 3.5 nearly perpendicular to the bc plane). The plasmon is given for light polarised in the direction in which the crystal conducts best. With the transitions between bands, the lowest plasmon lies at 10.74 eV, where that polarisation's ε₁ rises through zero and ε₂, with the free electrons' part, is 0.82.", "Up to 8 eV, the mean ε₂ of the transitions between bands has a local peak of 4.1 at 5.4 eV. For light polarised in the direction in which the crystal conducts best, the ε₂ of the transitions between bands is already over 1 at 0.3 eV, the lowest energy that is looked at, so no onset is given. A clear window, in which it stays under 1 just above the plasmon, is looked for only where the plasmon lies under 5 eV.", "At 633 nm, by axis, ε is −12 + 15i along b, −9.3 + 14i at 25° from c and −3.7 + 12i at 26° from a. Depending on the polarisation, the reflectance runs from 54 to 68%, a contrast of 14 points.", "Between 0.5 and 5 eV, a small sphere of it in water absorbs with its most prominent peak at 4.10 eV, where its cross-section for each volume is 129 μm² per μm³ and ε is −2.8 + 3.1i for the polarisation that absorbs most. The sphere's plasmon needs ε₁ near −3.5 and a small ε₂.", "From 4.85 eV to 5.66 eV, ε₁ is negative for one polarisation and positive for another. But to count as hyperbolic it has to be larger in size than ε₂ in both, and no such range is 0.05 eV wide. Within that stretch it comes nearest at 5.12 eV, where ε is −1.5 + 3.9i nearly perpendicular to the ab plane and 0.96 + 3.2i at 4° from a."]}, "run_times": {"this_property": ["r²SCAN single point with independent-particle optics (8 atoms, 320 k-points, 80-point k-mesh for the optics, 109 bands, k·p interpolation between the k-points): 1.7 min on 4 vCPUs (AMD EPYC)."]}}